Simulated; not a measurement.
{"formula": "C14H18Cl3NO2S", "space_group": "P2_1", "property": "orbital make-up of the electronic states", "method": {"name": "r²SCAN+rVV10, with Löwdin's projections of the states", "program": "our DFT code", "known_error": "In our tests on 61 crystals, our DFT code and VASP agreed within 0.05 eV on a centre and 1 point on a share nine times in ten, but another choice of orbitals often changes a share by 10 to 60% of itself, and typically moves a centre by 0.1 eV, or by 0.3 for an early metal's d and 0.7 for a metal's p."}, "notes": ["Our DFT code projects the states on free atoms' orbitals, made orthogonal by Löwdin's method, and our own script averages over energy, so counts and shares are approximate.", "A shell's centre is the mean energy of the middle 80% of its filled states, over all its element's atoms, and its marks are the means around their 10% and 90% points. Its count includes its share of the bonds, so a formally empty shell has one too.", "What a shell has below the lowest energy that is counted, as in the 2s bands of N, O and F, is left out, so its count can be short.", "Energies are from the valence-band top, and states are counted down to −12 eV. A shell may have gaps between its marks, so its centre is a mean and needn't be a level. Weight in a distant band can pull a mark far out, and the centre too.", "The shares of the highest filled and the lowest empty state are means over any states that are degenerate with them. Those within 0.3 eV can differ, since a flatter band nearby can outweigh that state.", "The rest of the states lies in shells that aren't named, such as most elements' outer s, or in no orbital, as between the atoms.", "The remaining notes are on the crystal's structure and ground state.", "In a crystal of molecules, the gap in r²SCAN+rVV10 was typically 35 to 45% narrower than by G₀W₀ in our tests."], "values": {"filled_shells": {"C 2p": {"electrons_per_atom": 2.8, "centre_eV": -4.61, "lower_mark_eV": -8.3, "upper_mark_eV": -1.3}, "H 1s": {"electrons_per_atom": 0.7, "centre_eV": -4.85, "lower_mark_eV": -8.8, "upper_mark_eV": -2.6}, "O 2p": {"electrons_per_atom": 4.5, "centre_eV": -3.38, "lower_mark_eV": -7.6, "upper_mark_eV": -0.4}, "N 2p": {"electrons_per_atom": 3.8, "centre_eV": -2.58, "lower_mark_eV": -8.1, "upper_mark_eV": -0.1}, "S 3p": {"electrons_per_atom": 3.1, "centre_eV": -4.33, "lower_mark_eV": -8.4, "upper_mark_eV": -0.8}, "Cl 3p": {"electrons_per_atom": 5.0, "centre_eV": -3.14, "lower_mark_eV": -6.8, "upper_mark_eV": -1.7}}, "shares_within_0.3_eV_of_the_valence_band_top_percent": {"N 2p": 37, "C 2p": 29, "O 2p": 16, "S 3p": 8, "H 1s": 3, "Cl 3p": 1, "the rest": 5}, "shares_within_0.3_eV_of_the_conduction_band_bottom_percent": {"Cl 3p": 36, "C 2p": 25, "H 1s": 2, "the rest": 36}, "shares_of_the_highest_filled_state_percent": {"N 2p": 44, "C 2p": 18, "O 2p": 15, "S 3p": 12, "H 1s": 4, "the rest": 6}, "shares_of_the_lowest_empty_state_percent": {"Cl 3p": 37, "C 2p": 23, "H 1s": 2, "the rest": 37}}, "structure": {"cell": {"a": 10.569, "b": 5.953, "c": 13.481, "beta": 105.88}, "sites": [["C", "2a", 0.0755, 0, 0.1938], ["C", "2a", 0.1216, 0.5061, 0.4408], ["C", "2a", 0.1257, 0.5972, 0.5366], ["C", "2a", 0.1636, 0.4296, 0.0726], ["C", "2a", 0.1741, 0.6242, 0.3725], ["C", "2a", 0.1842, 0.8056, 0.5644], ["C", "2a", 0.2241, 0.3442, 0.7839], ["C", "2a", 0.232, 0.0657, 0.9245], ["C", "2a", 0.2312, 0.8347, 0.3996], ["C", "2a", 0.2364, 0.9247, 0.4961], ["C", "2a", 0.254, 0.3089, 0.9001], ["C", "2a", 0.2779, 0.9701, 0.3217], ["C", "2a", 0.3915, 0.3917, 0.9556], ["C", "2a", 0.4221, 0.9278, 0.3222], ["H", "2a", 0.0763, 0.3444, 0.4176], ["H", "2a", 0.0811, 0.5079, 0.5885], ["H", "2a", 0.0952, 0.5353, 0.0992], ["H", "2a", 0.1253, 0.2853, 0.7445], ["H", "2a", 0.1303, 0.0147, 0.8902], ["H", "2a", 0.1434, 0.2518, 0.0782], ["H", "2a", 0.167, 0.5541, 0.297], ["H", "2a", 0.1862, 0.8783, 0.6387], ["H", "2a", 0.2322, 0.5204, 0.7643], ["H", "2a", 0.2583, 0.0307, 1.0071], ["H", "2a", 0.2638, 0.473, 0.1152], ["H", "2a", 0.2715, 0.1497, 0.3375], ["H", "2a", 0.2794, 0.0894, 0.5171], ["H", "2a", 0.2949, 0.2482, 0.7552], ["H", "2a", 0.2941, 0.9606, 0.8903], ["H", "2a", 0.4023, 0.5709, 0.9427], ["H", "2a", 0.4158, 0.3607, 0.0385], ["H", "2a", 0.463, 0.3031, 0.9248], ["O", "2a", 0.0417, 0.1437, 0.2463], ["O", "2a", 0.203, 0.9183, 0.2198], ["N", "2a", 0.0085, 0.8958, 0.1062], ["S", "2a", 0.1385, 0.5018, 0.9407], ["Cl", "2a", 0.4492, 0.6422, 0.2924], ["Cl", "2a", 0.4603, 0.1045, 0.2258], ["Cl", "2a", 0.4714, 0.4981, 0.5571]], "relaxed_in": "r²SCAN+rVV10", "starting_structure": "a measured one from the Crystallography Open Database"}, "ground_state": {"method": "r²SCAN+rVV10", "program": "our DFT code", "energy_above_hull_meV_per_atom": 235, "magnetic_order": "none"}, "run_times": {"this_property": ["Our DFT code, r²SCAN+rVV10 single point with density of states (78 atoms, 45 k-points, 300-point k-mesh for the density of states): 3.9 min on 16 vCPUs (AMD EPYC)."]}}